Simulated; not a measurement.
{"formula": "MgHfPt2Al2", "space_group": "P-3m1", "property": "optical response and colour of a metal", "method": {"name": "r²SCAN", "program": "dft", "known_error": "In our tests on 21 metals, its reflectance near 633 nm missed the measured one by 4 percentage points in the median, but by 19 to 28 in copper, TiN and AuAl₂, and in an earlier test by 38 in VN."}, "notes": ["The spectrum is that of independent particles, without local fields or spin–orbit coupling. The free electrons' damping isn't calculated, but taken as 0.1 eV. The transitions between bands are smeared by 0.1 eV, and their lifetimes, which would smooth peaks and dips, are left out.", "A reflectance is a flat surface's at normal incidence, and the colour is that of its mirror reflection in daylight. They and ε are means over polarisations. The film is free-standing and has that mean ε, and the sunlight is AM1.5G. The sphere is far smaller than the wavelength, and a value for a range is a mean over photon energy.", "The lowest plasmon is taken as the first energy at which ε₁ rises through zero with an ε₂ under 2, or under 5 if that zero is sharp. The strongest peak of energy loss can lie far higher. Over 8 eV ε₁ often grazes zero, so the plasmon can be many eV wide, and another zero could have counted. Its energy hasn't been tested against measurement."], "structure": {"cell": {"a": 4.377, "c": 5.972}, "sites": [["Mg", "1a", 0, 0, 0], ["Hf", "1b", 0, 0, 0.5], ["Pt", "2d", "1/3", "2/3", 0.2546], ["Al", "2d", "1/3", "2/3", 0.779]], "relaxed_in": "r²SCAN", "starting_structure": "a calculated one from the Alexandria database"}, "values": {"unscreened_plasma_energy_of_free_electrons_eV": 5.51, "least_unscreened_plasma_energy_over_polarisations_eV": 5.36, "polarisation_of_plasmon_and_onset": "none, as they are those of the mean ε", "lowest_plasmon_eV": 15.82, "interband_onset_eV": null, "reflectance_percent": {"450 nm": 45, "550 nm": 50, "633 nm": 49, "650 nm": 49}, "permittivity_at_633_nm": {"ε1": 2.0, "ε2": 15}, "interband_ε2": {"0.5 eV": 79, "0.75 eV": 41, "1 eV": 19, "1.25 eV": 12, "1.5 eV": 10, "2 eV": 15, "3 eV": 11, "5 eV": 8.7}, "colour_CIELAB": {"L*": 76, "a*": -1, "b*": 5, "C*": 5}, "sunlight_absorbed_by_an_opaque_piece_percent": 39, "daylight_through_a_10_nm_film_percent": 28, "width_of_hyperbolic_range_eV": 0.0, "absorption_of_a_small_sphere_in_water_um2_per_um3": {"400 to 700 nm": 18, "700 to 1350 nm": 7.5}, "mean_interband_ε2_from_800_to_2500_nm": 28}, "ground_state": {"method": "r²SCAN", "program": "dft", "energy_above_hull_meV_per_atom": 80, "magnetic_order": "none"}, "notes_on_the_results": {"notes": ["The free electrons' plasma energy is 5.51 eV (5.4 across c and 5.8 along c). The mean ε₁ first rises through zero at 1.74 eV, but with an ε₂ of 12 that is too damped to count as a plasmon. The lowest zero that is sharp, or has little loss, is the plasmon at 15.82 eV.", "Up to 8 eV, the mean ε₂ of the transitions between bands has a local peak of 17 at 2.2 eV. It is already over 1 at 0.3 eV, the lowest energy that is looked at, so no onset is given. A clear window, in which it stays under 1 just above the plasmon, is looked for only where the plasmon lies under 5 eV.", "At 633 nm, by axis, ε is −2.0 + 12i across c and 10 + 22i along c. Depending on the polarisation, it reflects 49% across c and 51% along c, a contrast of 2 points.", "The absorption of a small sphere of it in water has no strong, clear peak between 0.5 and 5 eV, but rises to 55 μm² per μm³ by 5 eV. The sphere's plasmon needs ε₁ near −3.5 and a small ε₂.", "From 2.44 eV to 4.73 eV, ε₁ is negative for one polarisation and positive for another, and that is the widest of several such stretches. But to count as hyperbolic it has to be larger in size than ε₂ in both, and no such range is 0.05 eV wide. Within that stretch it comes nearest at 3.00 eV, where ε is 4.1 + 10i across c and −6.2 + 14i along c."]}, "run_times": {"this_property": ["r²SCAN single point with independent-particle optics (6 atoms, 800 k-points, 87 bands, k·p interpolation between the k-points): 73 s on 4 vCPUs (AMD EPYC)."]}}